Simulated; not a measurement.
{"formula": "CaSbTe2F", "space_group": "P4/nmm", "property": "band gap", "method": {"name": "HSE06, without phonons or spin–orbit coupling, but for the values that name the coupling", "program": "dft", "known_error": "In our tests HSE06 closed several narrow gaps, of up to 0.3 eV, and an optical one of 0.75 eV. A zero can also be false where the real crystal has a lower symmetry."}, "notes": ["The calculation keeps the crystal's symmetry, so it could miss a gap that needs orbitals or charges to order, or atoms to pair."], "caution": "The crystal's structure or ground state is in some doubt; see the notes after the results.", "values": {"band_gap_eV": 0.0, "band_gap_with_spin_orbit_eV": 0.0}, "structure": {"origin_choice": 2, "cell": {"a": 4.192, "c": 15.173}, "sites": [["Ca", "2c", 0.25, 0.25, 0.0797], ["Sb", "2c", 0.25, 0.25, 0.6404], ["Te", "2c", 0.25, 0.25, 0.3959], ["Te", "2c", 0.25, 0.25, 0.8222], ["F", "2a", 0.75, 0.25, 0]], "relaxed_in": "r²SCAN+rVV10", "starting_structure": "a guess, made by putting other elements into a structure that a learned potential had relaxed, and scaling its cell"}, "ground_state": {"method": "r²SCAN+rVV10", "program": "dft", "energy_above_hull_meV_per_atom": 77, "band_gap_eV": 0.0, "band_gap_with_spin_orbit_eV": 0.0, "magnetic_order": "none"}, "notes_on_the_results": {"notes": ["The bands touch, cross or nearly do, so any gap is under 0.05 eV.", "The band edges aren't followed once the gap has closed, so how far the bands overlap or have crossed is unknown.", "When HSE06 is made self-consistent with spin–orbit coupling, any gap is still under 0.05 eV.", "The remaining notes are on the crystal's structure and ground state.", "The ground state's bands, in r²SCAN+rVV10, touch or overlap only slightly, and that functional can close a real gap."]}, "run_times": {"this_property": ["HSE06 single point with band energies (10 atoms, 98 k-points, bands at 7 k-points): 54 s on 16 vCPUs (AMD EPYC).", "HSE06+SOC single point with band energies (10 atoms, 98 k-points, bands at 1 k-point): 3.3 min on 32 vCPUs (AMD EPYC).", "Together these used 2.0 vCPU-hours."]}}